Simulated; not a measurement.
{"formula": "Cs2Li2PaSe4", "space_group": "C2/m", "property": "band gap and magnetic moments under pressure", "method": {"name": "r²SCAN+rVV10, from cells of slightly less and more volume with the shape and atoms relaxed, at 0 K", "program": "dft", "known_error": "In our tests of r²SCAN on nine mostly stiff crystals without moments, the gap's dE/d ln V was on average 1.0 eV from the measured one and its dE/dP 7 meV per GPa, though a soft crystal's error per GPa can be many times that, and those tests say nothing of a magnet's slopes."}, "notes": ["The slopes leave out spin–orbit coupling, which can change them.", "The remaining notes are on the crystal's structure and ground state.", "Few compounds of Pa have been made, so a missing competing phase is likelier than usual.", "A partly filled 5f shell has several states in r²SCAN, and a calculation can end in one that is up to 0.1 eV per atom above the lowest, with another gap and another ranking of the magnetic orders.", "r²SCAN puts the filled 5f levels of protactinium too high and the empty ones too low, so the real gap may be much wider than r²SCAN's.", "With spin–orbit coupling a gap in r²SCAN+rVV10 is usually too narrow, so it needn't be nearer the real one than the gap without.", "r²SCAN+rVV10 can choose the wrong magnetic order, or give one to a crystal that really has none."], "caution": "Some of these results are doubtful; see the notes after them.", "structure": {"cell": {"a": 15.706, "b": 4.332, "c": 8.205, "beta": 108.75}, "sites": [["Cs", "4i", 0.1397, 0, 0.563], ["Li", "4i", 0.319, 0, 0.0139], ["Pa", "2a", 0, 0, 0], ["Se", "4i", 0.191, 0, 0.1529], ["Se", "4i", 0.4823, 0, 0.223]], "relaxed_in": "r²SCAN+rVV10", "starting_structure": "a calculated one from the Alexandria database"}, "values": {"gap_slope_with_pressure_meV_per_GPa": -27.1, "gap_slope_with_log_volume_eV": 0.85, "least_direct_gap_slope_with_log_volume_eV": 0.84, "log_moment_slope_with_log_volume": 0.14, "hydrostatic_bulk_modulus_GPa": 31.2}, "ground_state": {"method": "r²SCAN+rVV10", "program": "dft", "energy_above_hull_meV_per_atom": 0, "band_gap_eV": 0.87, "band_gap_with_spin_orbit_eV": 0.73, "magnetic_order": "antiferromagnetic"}, "notes_on_the_results": {"notes": ["With 2% less and more volume (steps of 0.02 in ln V), and the shape and atoms relaxed, in the same magnetic order, the pressure changes by +0.65 and −0.60 GPa, which is a bulk modulus of 31.2 GPa. Each 1% of volume changes a by 0.31%, b by 0.30% and c by 0.41%, and the angles too.", "The r²SCAN+rVV10 gap changes by −18 meV when squeezed and by +16 meV when stretched, so dE/d ln V is 0.85 eV and dE/dP is −27.1 meV per GPa.", "The gap stays direct, so the least direct gap has nearly the same slope.", "The integral of the spin density's size, which is 0.14 μB per atom, changes by −0.27% when squeezed and by +0.27% when stretched, so d ln m/d ln V is 0.14.", "A slope of under 1 eV in the volume is within the method's error, so even its sign is unsure.", "The remaining notes are on the crystal's structure and ground state.", "The ground state's moments on protactinium are the spins alone, without the orbital moments that spin–orbit coupling brings. The real moments on protactinium, and their order, may be quite different, or they may vanish."]}, "run_times": {"this_property": ["r²SCAN+rVV10 relaxation in a fixed cell, 9 runs (18 atoms, 80 k-points, spin-polarised): from 79 s (1 step) to 9.2 min (5 steps) on 16 vCPUs, summing to 42 min.", "r²SCAN+rVV10 single point with band energies, 3 runs (18 atoms, 80 k-points, spin-polarised): from 60 s (bands at 67 k-points) to 84 s (bands at 55 k-points) on 16 vCPUs (Intel Xeon), summing to 3.5 min.", "Together these used 12 vCPU-hours."]}}